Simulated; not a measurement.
{"formula": "Ba13Sn8Si6As22", "space_group": "I-42m", "property": "point defect", "of": {"defect": "In on Sn's site"}, "method": {"name": "DD-RSH-CAM supercell at one k-point, with the atoms held where r²SCAN+rVV10 left them after a search in PBEsol, and corrected for its size", "program": "VASP 6.6.1, with our DFT code for the band gap and the permittivities, and pydefect 0.10.1 for the correction", "known_error": "Seventeen donors' levels were 0.19 eV from measured ones on average, but the six deeper than 0.1 eV were 0.4 off and the worst 1.7."}, "notes": ["Only the nearest neighbours are listed, so longer bonds may be left out."], "caution": "Some of these results are doubtful; see the notes after them.", "structure": {"cell": {"a": 14.488, "c": 13.624}, "sites": [["Ba", "2a", 0, 0, 0], ["Ba", "8i", 0.1675, 0.1675, 0.326], ["Ba", "16j", 0.1255, 0.367, 0.5844], ["Sn", "16j", 0.0497, 0.2279, 0.8334], ["Si", "4d", 0, 0.5, 0.25], ["Si", "8i", 0.0846, 0.0846, 0.5994], ["As", "4e", 0, 0, 0.2844], ["As", "8g", 0.1868, 0, 0.5], ["As", "8i", 0.1695, 0.1695, 0.9738], ["As", "8i", 0.1791, 0.1791, 0.6981], ["As", "16j", 0.0922, 0.3982, 0.3444]], "relaxed_in": "r²SCAN+rVV10", "starting_structure": "a measured one from the Crystallography Open Database"}, "values": {"host_band_gap_eV": 1.18, "stable_charges": [1, 0, -1], "transition_levels": [{"charges": "+1/0", "above_valence_band_eV": 0.23, "below_conduction_band_eV": 0.94}, {"charges": "0/-1", "above_valence_band_eV": 0.47, "below_conduction_band_eV": 0.7}]}, "ground_state": {"method": "r²SCAN+rVV10", "program": "our DFT code", "energy_above_hull_meV_per_atom": 0, "magnetic_order": "none"}, "notes_on_the_results": {"notes": ["Charges from +1 to −1 were calculated, in a supercell of 49 atoms whose images lie 12.3 Å apart. There, at one mean-value k-point, away from Γ, VASP relaxed ten defect structures with PBEsol, and then, with r²SCAN+rVV10, the best at each charge that the defect held. A relaxation stops, often at its first step in the second functional, once it is predicted to gain under 4 meV more in the first or 8 meV in the second, and that gain is counted. One that runs out of steps may have up to 50 meV left. The size correction (after Kumagai and Oba) uses a static permittivity taken as 20 to 23 by axis. In our DFT code's perturbation theory with r²SCAN a polar vibration is too near zero in frequency to fix the permittivity, and that vibration is taken as real and very soft.", "VASP then ran DD-RSH-CAM on three of the defect's structures and on the perfect cell, with the atoms held. Those are the states that were stable in r²SCAN or might become so, and the hybrid hasn't tested any other charge. The valence-band top is the perfect cell's highest level, moved by r²SCAN's step from its k-point to the true top, and the gap of 1.2 eV is DD-RSH-CAM's by our DFT code. These values leave out spin–orbit coupling, which narrows the ground state's gap by 0.02 eV. DD-RSH-CAM's share of exact exchange falls from 100% at short range to 9% at long range, which is the inverse of the crystal's electronic permittivity, and is half way between at 0.4 Å.", "As the Fermi level rises through the gap, the defect's charge goes from +1 to 0, then −1. (+1/0) lies 0.23 eV above the valence-band top and 0.94 eV below the conduction-band bottom. (0/−1) lies 0.47 eV above the valence-band top and 0.70 eV below the conduction-band bottom.", "Counting from the valence-band top, the study from r²SCAN+rVV10's energies, in HSE06's gap of 1.2 eV, has (+1/0) at 0.17 eV; (0/−1) at 0.44 eV. That puts (+1/0) 1.00 eV and (0/−1) 0.74 eV below HSE06's conduction-band bottom. Not all of that study's levels are settled.", "At a charge of −1, it has 3 As at 2.81 to 2.84 Å, where Sn had 3 As at 2.72 Å. At a charge of 0, with one unpaired electron and 43% of the atoms' spin on one In and one As, it has 3 As at 2.71 to 2.74 Å, where Sn had 3 As at 2.72 Å. At a charge of +1, it has 3 As at 2.62 to 2.67 Å, where Sn had 3 As at 2.72 Å.", "The charge 0 is stable by only 0.12 eV, which is within this method's error, so it may not be stable at all.", "The remaining notes are on the crystal's structure and ground state.", "At its size, the gap in r²SCAN+rVV10 is typically 20 to 40% too narrow, by our tests, and can be under half the real one."]}, "run_times": {"this_property": ["Our DFT code, r²SCAN DFPT permittivity and Born charges with their ground state (49 atoms, 3×3×3 k-mesh, further k-points of its own for the field's response): 2.4 min on 16 vCPUs (Intel Xeon).", "Our DFT code, RPA@r²SCAN dielectric matrix at one q-point with its ground state (49 atoms, 1 k-point, 5,965 empty bands, 100 eV screening cutoff): 12 min on 16 vCPUs (Intel Xeon).", "Our DFT code, DD-RSH-CAM single point (49 atoms, 4 k-points): 6.7 min on 32 vCPUs (AMD EPYC).", "Our DFT code, DD-RSH-CAM's screened stand-in single point with band energies (49 atoms, 4 k-points, bands at 1 k-point): 8.2 min on 32 vCPUs (AMD EPYC).", "Our DFT code, r²SCAN single point (49 atoms, 2×2×2 k-mesh): 42 s on 4 vCPUs (AMD EPYC).", "Our DFT code, r²SCAN single point (49 atoms, 3×3×3 k-mesh): 23 s on 16 vCPUs (AMD EPYC).", "Our DFT code, r²SCAN single point with band energies, 4 runs (49 atoms): from 41 s (3×3×3 k-mesh, bands at 4 k-points) to 87 s (2×2×2 k-mesh, bands at 30 k-points) on 16 vCPUs, summing to 4.3 min.", "Our DFT code, HSE06 single point with band energies (49 atoms, 4 k-points, bands at 1 k-point): 15 min on 32 vCPUs (Intel Xeon).", "Our DFT code, r²SCAN DFPT Γ-point phonons, permittivity and Born charges with their ground state (49 atoms, 3×3×3 k-mesh, further k-points of its own for the field's response): 40 min on 16 vCPUs (Intel Xeon).", "Our DFT code, r²SCAN DFPT Γ-point phonons with their ground state (49 atoms, 4×4×4 k-mesh): 44 min on 16 vCPUs (Intel Xeon).", "pydefect, finite-size charge corrections, 11 runs: 1 to 2 s each on 4 vCPUs, summing to 21 s.", "Its runs, timed or not, include those on the perfect crystal, and the semilocal search for the defect's structures."]}}